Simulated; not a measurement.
{"formula": "BaNi2(PO4)2", "space_group": "R-3", "property": "electronic permittivity and Born charges", "method": {"name": "HSE06 perturbation theory, with the ions held, on the structure from r²SCAN+U (U = 2.4 eV on Ni), in its magnetic order", "program": "dft", "known_error": "In our tests of HSE06 on 15 magnetic insulators, beside four in which it gave no value or didn't finish, the electronic permittivity was typically 6% from the measured one, and no crystal's mean error was much over 10%, except in two compounds of Eu, whose values were 20 and 51% too high."}, "notes": ["The indices and the reflectance, at normal incidence, hold well below the gap and above the vibrations, and the polarisability is by Clausius and Mossotti's relation. A single permittivity is a mean over directions, and the single index and the reflectance follow from the mean electronic permittivity. The principal indices are listed lowest first, and the birefringence is their spread.", "Tensors have x along a and y in the plane of a and b, and a Born tensor is that of the atom at its site's listed position, with a row for each direction of the field. An element's sites are numbered in the structure's order.", "The structure's stability wasn't tested in HSE06.", "The remaining notes are on the crystal's structure and ground state.", "In our tests on oxides of divalent Mn or Ni, the gap in r²SCAN with a U was mostly too narrow, by up to 1.8 eV.", "r²SCAN+U can choose the wrong magnetic order, or give one to a crystal that really has none."], "structure": {"cell": {"a": 4.808, "c": 23.379}, "sites": [["Ba", "3a", 0, 0, 0], ["Ni", "6c", 0, 0, 0.1688], ["P", "6c", 0, 0, 0.4268], ["O", "6c", 0, 0, 0.362], ["O", "18f", 0.0088, 0.3111, 0.5517]], "relaxed_in": "r²SCAN+U (U = 2.4 eV on Ni)", "starting_structure": "a measured one from the Crystallography Open Database"}, "values": {"electronic_permittivity": 3.07, "refractive_index": 1.75, "principal_refractive_indices": [1.727, 1.763, 1.763], "birefringence": 0.036, "reflectance_below_the_gap": 0.075, "electronic_polarisability_Å3_per_formula_unit": 15.2, "electronic_permittivity_tensor": [[3.11, 0, 0], [0, 3.11, 0], [0, 0, 2.98]], "born_charges_e": [{"site": "Ba", "mean": 2.78, "tensor": [[2.75, -0.01, 0], [0.01, 2.75, 0], [0, 0, 2.84]]}, {"site": "Ni", "mean": 2.13, "tensor": [[2.31, -0.01, 0], [0.01, 2.31, 0], [0, 0, 1.79]]}, {"site": "P", "mean": 3.63, "tensor": [[3.63, 0.03, 0], [-0.03, 3.63, 0], [0, 0, 3.62]]}, {"site": "O1", "mean": -1.76, "tensor": [[-1.49, 0, 0], [0, -1.49, 0], [0, 0, -2.3]]}, {"site": "O2", "mean": -1.8, "tensor": [[-1.63, 0.41, -0.37], [0.42, -2.25, 0.52], [-0.34, 0.48, -1.51]]}]}, "ground_state": {"method": "r²SCAN+U", "program": "dft", "energy_above_hull_meV_per_atom": 0, "magnetic_order": "antiferromagnetic"}, "run_times": {"this_property": ["HSE06 single point (13 atoms, 25 k-points, spin-polarised): 57 s on 16 vCPUs (AMD EPYC).", "HSE06 DFPT permittivity and Born charges with their ground state (13 atoms, 25 k-points, spin-polarised): 6.6 min on 16 vCPUs (AMD EPYC).", "Together these used 2.0 vCPU-hours."]}}